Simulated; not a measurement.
{"formula": "TiFeSb", "space_group": "F-43m", "property": "magnetic moments under pressure", "method": {"name": "r²SCAN, from cells of slightly less and more volume with the shape and atoms relaxed, at 0 K", "program": "dft", "known_error": "In our tests of r²SCAN on three strongly magnetic metals, the net moment's fall with pressure was within 12% of the measured one in two of them, but three times too small in YFe₂, and in 29 crystals whose d ln m/d ln V was 1 or more, another meta-GGA found no magnetic order in half, and typically differed by a factor of two in the rest."}, "notes": ["The values leave out spin–orbit coupling.", "The remaining notes are on the crystal's structure and ground state.", "r²SCAN puts the magnetic metals Cr, Fe and Co too low in energy beside many of their compounds, so one that has been made can seem unstable, most of all where that element is among its competing phases.", "r²SCAN can give a metal moments that are too large, or that the real one lacks, and can choose the wrong order."], "values": {"log_moment_slope_with_log_volume": 2.63, "hydrostatic_bulk_modulus_GPa": 101}, "structure": {"cell": {"a": 5.997}, "sites": [["Ti", "4a", 0, 0, 0], ["Fe", "4c", 0.25, 0.25, 0.25], ["Sb", "4b", 0.5, 0.5, 0.5]], "relaxed_in": "r²SCAN", "starting_structure": "a calculated one from the Materials Project"}, "ground_state": {"method": "r²SCAN", "program": "dft", "energy_above_hull_meV_per_atom": 22, "magnetic_order": "ferrimagnetic"}, "notes_on_the_results": {"notes": ["With 2% less and more volume (steps of 0.02 in ln V), and the shape and atoms relaxed, in the same magnetic order, the pressure changes by +2.12 and −1.91 GPa, which is a bulk modulus of 101 GPa.", "The integral of the spin density's size, which is 1.09 μB per atom, changes by −5.29% when squeezed and by +5.21% when stretched, so d ln m/d ln V is 2.63. The net moment changes by +0.002 and −0.002 μB per formula unit."]}, "run_times": {"this_property": ["r²SCAN relaxation in a fixed cell, 3 runs (3 atoms, 16×16×16 k-mesh, spin-polarised, 1 step): 8 to 9 s each on 16 vCPUs (AMD EPYC), summing to 25 s."]}}